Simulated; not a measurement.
{"material": "TaNi₂ on CdS(0001)", "family": "metallic compounds on III–V and II–VI semiconductors", "design": {"semiconductor": "CdS", "face": "(0001)", "contact": "TaNi2"}, "name": "TaNi₂ on CdS(0001)", "semiconductor": "CdS", "semiconductor_face": "(0001)", "contact": "TaNi2", "contact_structure": "relaxed from COD 1522278", "contact_space_group": "I4/mmm", "spin": "none, so any magnetic order is left out", "terminating_element": null, "segregated_element": null, "method": "Periodic cells of alternating semiconductor and contact, each with two interfaces and its own orientation of the contact, which takes the strain. The learned potential PET-MAD chose each cell's endings and arrangement. Our DFT code then relaxed all but the semiconductor's middle in r²SCAN (PAW, 480 eV). A barrier joins r²SCAN's Fermi level to the bulk's HSE06 band edges through the electrostatic potential in that middle, with spin–orbit coupling in the valence edge. It is the named face's, and the interface energy is the mean of that face's and the opposite one's. The interface energy is against the bulk semiconductor and the strained contact, whose strain energy is the learned potential's, at the chemical potentials given, which are in the middle of any range that is left free, and against the pure element for any added atoms. That with no reservoir has each cell at the potentials that favour it least, of those that the two crystals allow. A relaxation has settled once its forces are under 0.12 eV/Å and the next step promises under 0.03 eV, or once they are under 0.35 eV/Å and two steps have gained under 0.03 eV.", "check_against_measurements": {"summary": "This method failed its comparison with measurements on such contacts. Against 47 published barriers of cleanly laid contacts on III–V crystals, nearly all pure metals and two on an antimony-covered face, it was 0.30 eV off (root mean square), and 0.19 eV too low on average. The difference between two contacts on one crystal was 0.22 eV off, which is worse than the 0.17 eV of predicting none, though the difference between two semiconductors under one metal did beat that. These compounds, the ordered alloys and interface energies are unchecked. So these values are this method's, and aren't known to be a real contact's.", "properties": {}}, "notes": ["with one cell, the barrier is that of the arrangement found, and another search could give a different one", "on this polar face the barrier is rough, as the potential's slope in the semiconductor's middle is followed in a straight line to the face", "every interface is clean and at 0 K; the search lets the outer 3 to 4 Å of each crystal mix, which for a reactive metal can take up most or all of the contact, as that may be only 11 Å thick", "the search is short and can miss the lowest arrangement, and the barriers have no image lowering or band bending", "the k-mesh is shifted to leave out the zone's centre, so states at a band's very edge aren't sampled; a negative barrier means that the Fermi level lies in the band, and its size is rough", "VASP supplied the band edges' small steps from the k-mesh to the true extrema, and the spin–orbit shift", "the search could add or remove outer atoms, so the element that meets the contact needn't be the one that usually ends this face", "the comparison with measurements above has no II–VI crystal; in a separate one, electron barriers on ZnS, ZnTe and CdTe were nearly 0.4 eV too low"], "caution": "Some of these results are doubtful; see the notes after them.", "electron_barrier_eV": 0.27, "hole_barrier_eV": 1.89, "hse06_band_gap_eV": 2.16, "interface_energy_J_per_m2": 0.86, "interface_energy_with_no_reservoir_J_per_m2": 1.23, "values_are": "means over the cells", "cells_without_a_result": 0, "barrier_standard_error_eV": 0.14, "barrier_standard_error_is": "from the 0.14 eV by which such a contact's cells usually scatter", "chemical_potentials_against_the_elements_eV": {"Cd": -0.81, "S": -0.81, "Ta": -0.48, "Ni": -0.24}, "cells": [{"contact_face": "(001)", "contact_strains_percent": [3.4, -6.2], "area_angstrom2": 105.4, "formula": "Cd49Ni88S55Ta44", "electron_barrier_eV": 0.27, "hole_barrier_eV": 1.89, "interface_energy_J_per_m2": 0.86, "rough_electron_barrier_at_the_opposite_face_eV": 0.08, "k_mesh": [4, 2, 1], "largest_force_eV_per_angstrom": 0.091, "relaxation_settled": true, "thickest_mixed_layer_angstrom": 0.0, "contact_atoms": 132, "contact_atoms_over_3.6_angstrom_from_the_semiconductors": 89, "structure_from_the_learned_potential": {"lattice_angstrom": [[0.0, 7.223, 0.0], [-14.596, -3.612, 0.0], [-4.456, 0.839, 39.944]], "species": ["Ni", "Ni", "Ni", "Ni", "Ni", "Ni", "Ni", "Ni", "Ni", "Ni", "Ni", "Ta", "Ta", "Ta", "Ta", "Ta", "Ta", "Ta", "Ta", "Ta", "Ta", "Ta", "Ni", "Ni", "Ni", "Ni", "Ni", "Ni", "Ni", "Ni", "Ni", "Ni", "Ni", "S", "S", "S", "S", "Cd", "Cd", "Cd", "Cd", "Cd", "Cd", "Cd", "S", "S", "S", "S", "S", "S", "S", "Cd", "Cd", "Cd", "Cd", "Cd", "Cd", "Cd", "S", "S", "S", "S", "S", "S", "S", "Cd", "Cd", "Cd", "Cd", "Cd", "Cd", "Cd", "S", "S", "S", "S", "S", "S", "S", "Cd", "Cd", "Cd", "Cd", "Cd", "Cd", "Cd", "S", "S", "S", "S", "S", "S", "S", "Cd", "Cd", "Cd", "Cd", "Cd", "Cd", "Cd", "S", "S", "S", "S", "S", "S", "S", "Cd", "Cd", "Cd", "Cd", "Cd", "Cd", "Cd", "S", "S", "S", "S", "S", "S", "S", "Cd", "Cd", "Cd", "Cd", "Cd", "Cd", "Cd", "S", "S", "S", "S", "S", "S", "S", "S", "S", "Ni", "Ni", "Ni", "Ni", "Ni", "Ni", "Ni", "Ni", "Ni", "Ni", "Ni", "Ta", "Ta", "Ta", "Ta", "Ta", "Ta", "Ta", "Ta", "Ta", "Ta", "Ta", "Ni", "Ni", "Ni", "Ni", "Ni", "Ni", "Ni", "Ni", "Ni", "Ni", "Ni", "Ni", "Ni", "Ni", "Ni", "Ni", "Ni", "Ni", "Ni", "Ni", "Ni", "Ni", "Ta", "Ta", "Ta", "Ta", "Ta", "Ta", "Ta", "Ta", "Ta", "Ta", "Ta", "Ni", "Ni", "Ni", "Ni", "Ni", "Ni", "Ni", "Ni", "Ni", "Ni", "Ni", "Ni", "Ni", "Ni", "Ni", "Ni", "Ni", "Ni", "Ni", "Ni", "Ni", "Ni", "Ta", "Ta", "Ta", "Ta", "Ta", "Ta", "Ta", "Ta", "Ta", "Ta", "Ta", "Ni", "Ni", "Ni", "Ni", "Ni", "Ni", "Ni", "Ni", "Ni", "Ni", "Ni"], "cartesian_positions_angstrom": [[-2.609, 4.126, -15.689], [-3.892, -0.126, -15.686], [-11.837, 3.145, -15.668], [-5.22, 2.853, -15.676], [-1.244, 1.145, -15.677], [-14.513, 1.808, -15.668], [-10.543, 0.203, -15.66], [-7.85, 1.567, -15.654], [-9.219, 4.526, -15.648], [-6.579, -1.396, -15.656], [-13.209, -1.152, -15.654], [-3.233, 1.99, -14.415], [-4.595, 4.996, -14.4], [-1.892, 6.225, -14.401], [-12.523, 0.988, -14.388], [-0.594, 3.266, -14.373], [-5.894, 0.74, -14.368], [-8.559, -0.551, -14.352], [-9.838, 2.378, -14.345], [-13.836, -3.291, -14.348], [-7.225, 3.699, -14.321], [-11.22, -1.943, -14.301], [-3.896, -0.122, -13.024], [-2.586, 4.123, -13.017], [-11.932, 2.926, -12.999], [-5.235, 2.842, -12.991], [-1.212, 1.123, -12.988], [-10.5, 0.367, -12.965], [-14.485, 1.658, -12.962], [-6.602, -1.26, -12.95], [-9.143, 4.554, -12.94], [-13.323, -1.138, -12.918], [-7.799, 1.55, -12.904], [-3.213, 2.01, -11.978], [-4.788, 4.993, -11.967], [-1.747, 6.168, -11.968], [-11.116, -1.616, -11.899], [-13.817, -3.326, -11.296], [-9.915, 2.504, -11.293], [-8.497, -0.478, -11.271], [-7.189, 3.695, -11.258], [-12.555, 0.948, -11.247], [-0.694, 3.247, -11.205], [-5.727, 0.754, -11.182], [-4.3, 0.067, -9.027], [-1.989, 3.668, -8.975], [-10.384, 3.505, -8.95], [-6.282, 3.565, -8.878], [-12.478, 0.037, -8.871], [-14.525, -3.548, -8.863], [-8.361, -0.09, -8.799], [-2.123, 6.09, -8.157], [-4.079, 2.413, -8.086], [-10.463, -1.304, -8.059], [-6.202, -1.263, -8.018], [-8.328, 2.349, -7.993], [-14.577, -1.146, -7.991], [-12.481, 2.426, -7.99], [-14.596, -1.204, -5.5], [-10.426, -1.204, -5.5], [-12.511, 2.408, -5.5], [-6.256, -1.204, -5.5], [-8.341, 2.408, -5.5], [-2.085, 6.019, -5.5], [-4.17, 2.408, -5.5], [-12.511, 0.0, -4.666], [-8.341, 0.0, -4.666], [-10.426, 3.612, -4.666], [-4.17, 0.0, -4.666], [-6.256, 3.612, -4.666], [0.0, 0.0, -4.666], [-2.085, 3.612, -4.666], [-12.511, 0.0, -2.112], [-8.341, 0.0, -2.112], [-10.426, 3.612, -2.112], [-4.17, 0.0, -2.112], [-6.256, 3.612, -2.112], [0.0, 0.0, -2.112], [-2.085, 3.612, -2.112], [-14.596, -1.204, -1.277], [-10.426, -1.204, -1.277], [-12.511, 2.408, -1.277], [-6.256, -1.204, -1.277], [-8.341, 2.408, -1.277], [-2.085, 6.019, -1.277], [-4.17, 2.408, -1.277], [-14.596, -1.204, 1.277], [-10.426, -1.204, 1.277], [-12.511, 2.408, 1.277], [-6.256, -1.204, 1.277], [-8.341, 2.408, 1.277], [-2.085, 6.019, 1.277], [-4.17, 2.408, 1.277], [-12.511, 0.0, 2.112], [-8.341, 0.0, 2.112], [-10.426, 3.612, 2.112], [-4.17, 0.0, 2.112], [-6.256, 3.612, 2.112], [0.0, 0.0, 2.112], [-2.085, 3.612, 2.112], [-12.511, 0.0, 4.666], [-8.341, 0.0, 4.666], [-10.426, 3.612, 4.666], [-4.17, 0.0, 4.666], [-6.256, 3.612, 4.666], [0.0, 0.0, 4.666], [-2.085, 3.612, 4.666], [-14.596, -1.204, 5.5], [-10.426, -1.204, 5.5], [-12.511, 2.408, 5.5], [-6.256, -1.204, 5.5], [-8.341, 2.408, 5.5], [-2.085, 6.019, 5.5], [-4.17, 2.408, 5.5], [-10.443, -1.171, 8.05], [-0.002, 2.372, 8.054], [-8.303, 2.4, 8.056], [-2.087, 6.011, 8.057], [-4.22, 2.384, 8.061], [-6.271, -1.185, 8.082], [-12.532, 2.368, 8.14], [-10.422, 3.625, 8.648], [-2.089, 3.588, 8.738], [-6.262, 3.62, 8.951], [-4.176, -0.013, 8.866], [-8.352, 0.013, 8.9], [-0.022, 7.192, 8.94], [-12.556, -0.045, 8.97], [-0.231, 4.766, 11.076], [-9.715, 3.61, 11.207], [-3.184, 3.371, 11.244], [-6.216, 1.722, 11.297], [-6.67, 5.132, 11.337], [-12.262, -1.222, 11.367], [-0.497, 0.999, 11.365], [-9.373, 0.203, 11.384], [-3.411, -0.413, 11.406], [-4.027, 1.52, 12.222], [-1.109, 2.925, 12.234], [-8.838, -1.746, 12.283], [-2.198, 5.21, 12.309], [-11.589, 4.13, 12.317], [-14.14, 2.871, 12.319], [-13.076, 0.594, 12.323], [-10.51, 1.834, 12.343], [-7.745, 3.039, 12.38], [-6.375, -0.17, 12.399], [-5.032, 4.007, 12.426], [-13.666, -1.922, 13.381], [-1.78, 0.413, 13.402], [-10.975, -0.574, 13.41], [-8.404, 0.7, 13.616], [-4.324, -0.926, 13.647], [-5.822, 2.016, 13.813], [-3.047, 3.309, 13.799], [-6.961, 4.972, 13.84], [-9.697, 3.696, 13.853], [-0.363, 4.664, 13.874], [-12.342, 2.379, 13.913], [-1.004, 2.407, 14.931], [-14.435, 3.31, 14.954], [-11.726, -2.566, 14.953], [-12.92, 0.088, 14.962], [-3.749, 1.178, 14.975], [-9.019, -1.368, 14.995], [-2.386, 5.522, 15.008], [-10.317, 1.484, 15.024], [-6.369, -0.117, 15.033], [-4.982, 4.157, 15.076], [-7.77, 2.825, 15.09], [-0.352, 4.645, 16.345], [-13.678, -1.914, 16.328], [-12.375, 2.384, 16.36], [-2.973, 3.325, 16.332], [-1.783, 0.407, 16.309], [-5.717, 2.034, 16.363], [-4.38, -0.924, 16.328], [-8.341, 0.702, 16.339], [-7.039, 4.958, 16.366], [-10.965, -0.586, 16.332], [-9.765, 3.694, 16.359], [-2.384, 5.474, 17.649], [-1.043, 2.514, 17.656], [-14.361, 3.194, 17.654], [-5.026, 4.153, 17.674], [-3.721, 1.21, 17.656], [-7.714, 2.846, 17.688], [-6.366, -0.115, 17.666], [-10.349, 1.538, 17.665], [-9.021, -1.424, 17.667], [-12.979, 0.217, 17.656], [-11.703, -2.71, 17.667], [-0.381, 4.656, 18.985], [-13.672, -1.901, 18.996], [-12.354, 2.37, 18.99], [-3.03, 3.333, 18.986], [-1.738, 0.391, 18.987], [-5.707, 2.022, 18.995], [-4.367, -0.927, 18.984], [-8.363, 0.702, 18.991], [-7.026, 4.976, 18.995], [-11.002, -0.595, 18.992], [-9.72, 3.677, 18.996], [-2.378, 5.47, 20.305], [-1.057, 2.519, 20.316], [-14.336, 3.195, 20.313], [-5.031, 4.153, 20.313], [-3.712, 1.204, 20.314], [-7.71, 2.845, 20.307], [-6.365, -0.115, 20.305], [-10.352, 1.542, 20.31], [-9.024, -1.424, 20.307], [-12.997, 0.229, 20.31], [-11.693, -2.713, 20.322], [-4.374, -0.944, 21.623], [-3.05, 3.326, 21.641], [-1.718, 0.38, 21.642], [-7.036, 4.973, 21.63], [-5.705, 2.013, 21.631], [-9.692, 3.677, 21.638], [-8.358, 0.708, 21.625], [-12.337, 2.376, 21.633], [-11.017, -0.586, 21.632], [-0.394, 4.656, 21.633], [-13.672, -1.894, 21.656], [-2.389, 5.456, 22.959], [-1.072, 2.523, 22.985], [-14.31, 3.176, 22.98], [-5.049, 4.14, 22.969], [-3.707, 1.174, 22.97], [-7.693, 2.835, 22.944], [-6.362, -0.135, 22.946], [-10.342, 1.548, 22.966], [-9.045, -1.406, 22.949], [-12.993, 0.27, 22.968], [-11.683, -2.702, 22.988]]}, "structure_relaxed_in_r2scan": {"lattice_angstrom": [[0.0, 7.223, 0.0], [-14.596, -3.612, 0.0], [-4.456, 0.837, 39.952]], "species": ["Ni", "Ni", "Ni", "Ni", "Ni", "Ni", "Ni", "Ni", "Ni", "Ni", "Ni", "Ta", "Ta", "Ta", "Ta", "Ta", "Ta", "Ta", "Ta", "Ta", "Ta", "Ta", "Ni", "Ni", "Ni", "Ni", "Ni", "Ni", "Ni", "Ni", "Ni", "Ni", "Ni", "S", "S", "S", "S", "Cd", "Cd", "Cd", "Cd", "Cd", "Cd", "Cd", "S", "S", "S", "S", "S", "S", "S", "Cd", "Cd", "Cd", "Cd", "Cd", "Cd", "Cd", "S", "S", "S", "S", "S", "S", "S", "Cd", "Cd", "Cd", "Cd", "Cd", "Cd", "Cd", "S", "S", "S", "S", "S", "S", "S", "Cd", "Cd", "Cd", "Cd", "Cd", "Cd", "Cd", "S", "S", "S", "S", "S", "S", "S", "Cd", "Cd", "Cd", "Cd", "Cd", "Cd", "Cd", "S", "S", "S", "S", "S", "S", "S", "Cd", "Cd", "Cd", "Cd", "Cd", "Cd", "Cd", "S", "S", "S", "S", "S", "S", "S", "Cd", "Cd", "Cd", "Cd", "Cd", "Cd", "Cd", "S", "S", "S", "S", "S", "S", "S", "S", "S", "Ni", "Ni", "Ni", "Ni", "Ni", "Ni", "Ni", "Ni", "Ni", "Ni", "Ni", "Ta", "Ta", "Ta", "Ta", "Ta", "Ta", "Ta", "Ta", "Ta", "Ta", "Ta", "Ni", "Ni", "Ni", "Ni", "Ni", "Ni", "Ni", "Ni", "Ni", "Ni", "Ni", "Ni", "Ni", "Ni", "Ni", "Ni", "Ni", "Ni", "Ni", "Ni", "Ni", "Ni", "Ta", "Ta", "Ta", "Ta", "Ta", "Ta", "Ta", "Ta", "Ta", "Ta", "Ta", "Ni", "Ni", "Ni", "Ni", "Ni", "Ni", "Ni", "Ni", "Ni", "Ni", "Ni", "Ni", "Ni", "Ni", "Ni", "Ni", "Ni", "Ni", "Ni", "Ni", "Ni", "Ni", "Ta", "Ta", "Ta", "Ta", "Ta", "Ta", "Ta", "Ta", "Ta", "Ta", "Ta", "Ni", "Ni", "Ni", "Ni", "Ni", "Ni", "Ni", "Ni", "Ni", "Ni", "Ni"], "cartesian_positions_angstrom": [[-2.568, 4.12, -15.697], [-3.914, -0.127, -15.707], [-11.848, 3.167, -15.661], [-5.228, 2.832, -15.698], [-1.255, 1.166, -15.695], [-14.522, 1.817, -15.677], [-10.54, 0.192, -15.658], [-7.858, 1.57, -15.682], [-9.218, 4.515, -15.653], [-6.547, -1.404, -15.676], [-13.182, -1.131, -15.662], [-3.245, 1.988, -14.436], [-4.57, 4.96, -14.424], [-1.912, 6.258, -14.41], [-12.51, 1.013, -14.366], [-0.57, 3.274, -14.382], [-5.914, 0.739, -14.382], [-8.542, -0.549, -14.358], [-9.829, 2.382, -14.339], [-13.858, -3.291, -14.348], [-7.218, 3.709, -14.332], [-11.222, -1.935, -14.326], [-3.996, -0.154, -13.069], [-2.523, 4.109, -13.052], [-11.936, 2.956, -13.012], [-5.278, 2.768, -13.02], [-1.2, 1.212, -13.025], [-10.465, 0.386, -12.981], [-14.475, 1.679, -12.992], [-6.585, -1.306, -12.991], [-9.113, 4.561, -12.974], [-13.348, -1.174, -12.956], [-7.81, 1.586, -12.942], [-3.193, 2.03, -11.992], [-4.755, 5.01, -11.991], [-1.75, 6.149, -11.987], [-11.097, -1.603, -11.924], [-13.882, -3.336, -11.312], [-9.89, 2.487, -11.312], [-8.472, -0.49, -11.318], [-7.165, 3.743, -11.28], [-12.561, 0.955, -11.289], [-0.666, 3.255, -11.213], [-5.744, 0.786, -11.186], [-4.304, 0.075, -9.026], [-1.972, 3.66, -8.969], [-10.377, 3.488, -8.948], [-6.291, 3.58, -8.87], [-12.475, 0.047, -8.883], [-14.521, -3.542, -8.845], [-8.36, -0.09, -8.822], [-2.119, 6.094, -8.179], [-4.084, 2.428, -8.102], [-10.456, -1.312, -8.075], [-6.213, -1.245, -8.019], [-8.324, 2.34, -7.997], [-14.558, -1.14, -7.991], [-12.477, 2.423, -7.995], [-14.596, -1.204, -5.5], [-10.426, -1.204, -5.5], [-12.511, 2.408, -5.5], [-6.256, -1.204, -5.5], [-8.341, 2.408, -5.5], [-2.085, 6.019, -5.5], [-4.17, 2.408, -5.5], [-12.511, 0.0, -4.666], [-8.341, 0.0, -4.666], [-10.426, 3.612, -4.666], [-4.17, 0.0, -4.666], [-6.256, 3.612, -4.666], [0.0, 0.0, -4.666], [-2.085, 3.612, -4.666], [-12.511, 0.0, -2.112], [-8.341, 0.0, -2.112], [-10.426, 3.612, -2.112], [-4.17, 0.0, -2.112], [-6.256, 3.612, -2.112], [0.0, 0.0, -2.112], [-2.085, 3.612, -2.112], [-14.596, -1.204, -1.277], [-10.426, -1.204, -1.277], [-12.511, 2.408, -1.277], [-6.256, -1.204, -1.277], [-8.341, 2.408, -1.277], [-2.085, 6.019, -1.277], [-4.17, 2.408, -1.277], [-14.596, -1.204, 1.277], [-10.426, -1.204, 1.277], [-12.511, 2.408, 1.277], [-6.256, -1.204, 1.277], [-8.341, 2.408, 1.277], [-2.085, 6.019, 1.277], [-4.17, 2.408, 1.277], [-12.511, 0.0, 2.112], [-8.341, 0.0, 2.112], [-10.426, 3.612, 2.112], [-4.17, 0.0, 2.112], [-6.256, 3.612, 2.112], [0.0, 0.0, 2.112], [-2.085, 3.612, 2.112], [-12.511, 0.0, 4.666], [-8.341, 0.0, 4.666], [-10.426, 3.612, 4.666], [-4.17, 0.0, 4.666], [-6.256, 3.612, 4.666], [0.0, 0.0, 4.666], [-2.085, 3.612, 4.666], [-14.596, -1.204, 5.5], [-10.426, -1.204, 5.5], [-12.511, 2.408, 5.5], [-6.256, -1.204, 5.5], [-8.341, 2.408, 5.5], [-2.085, 6.019, 5.5], [-4.17, 2.408, 5.5], [-10.438, -1.167, 8.034], [-0.01, 2.37, 8.033], [-8.288, 2.399, 8.036], [-2.1, 6.006, 8.034], [-4.222, 2.385, 8.038], [-6.274, -1.219, 8.061], [-12.528, 2.374, 8.114], [-10.411, 3.624, 8.687], [-2.094, 3.584, 8.801], [-6.253, 3.592, 9.056], [-4.199, -0.012, 8.879], [-8.328, 0.014, 8.929], [-0.032, 7.178, 8.937], [-12.56, -0.041, 8.967], [-0.232, 4.771, 11.044], [-9.7, 3.595, 11.203], [-3.188, 3.388, 11.247], [-6.238, 1.725, 11.286], [-6.695, 5.133, 11.34], [-12.285, -1.245, 11.357], [-0.489, 1.015, 11.358], [-9.408, 0.154, 11.375], [-3.404, -0.39, 11.398], [-3.918, 1.532, 12.326], [-1.102, 2.96, 12.226], [-8.906, -1.774, 12.345], [-2.174, 5.252, 12.337], [-11.515, 4.139, 12.333], [-14.2, 2.831, 12.319], [-13.128, 0.578, 12.311], [-10.429, 1.835, 12.385], [-7.825, 2.917, 12.46], [-6.346, -0.17, 12.409], [-4.976, 4.127, 12.48], [-13.681, -1.928, 13.352], [-1.736, 0.443, 13.396], [-11.017, -0.599, 13.384], [-8.406, 0.662, 13.596], [-4.286, -0.886, 13.652], [-5.802, 2.034, 13.771], [-3.024, 3.344, 13.827], [-6.956, 4.975, 13.823], [-9.698, 3.679, 13.911], [-0.355, 4.66, 13.898], [-12.343, 2.373, 13.86], [-1.01, 2.433, 14.972], [-14.39, 3.295, 14.986], [-11.741, -2.616, 14.98], [-12.921, 0.115, 14.982], [-3.731, 1.202, 14.995], [-9.028, -1.36, 14.999], [-2.37, 5.558, 15.028], [-10.331, 1.429, 15.027], [-6.355, -0.099, 15.026], [-4.994, 4.172, 15.08], [-7.733, 2.797, 15.09], [-0.368, 4.655, 16.357], [-13.673, -1.9, 16.338], [-12.353, 2.362, 16.34], [-2.994, 3.355, 16.353], [-1.757, 0.409, 16.322], [-5.694, 2.047, 16.36], [-4.375, -0.917, 16.337], [-8.342, 0.699, 16.342], [-7.042, 4.963, 16.366], [-10.982, -0.619, 16.335], [-9.729, 3.67, 16.377], [-2.38, 5.492, 17.672], [-1.04, 2.516, 17.668], [-14.346, 3.199, 17.657], [-5.025, 4.168, 17.687], [-3.707, 1.215, 17.665], [-7.699, 2.841, 17.695], [-6.362, -0.107, 17.671], [-10.347, 1.52, 17.668], [-9.023, -1.421, 17.674], [-12.982, 0.213, 17.66], [-11.698, -2.719, 17.666], [-0.38, 4.661, 19.002], [-13.665, -1.904, 19.008], [-12.352, 2.366, 18.993], [-3.028, 3.342, 19.004], [-1.728, 0.395, 19.004], [-5.697, 2.027, 19.005], [-4.366, -0.914, 19.002], [-8.357, 0.705, 19.001], [-7.024, 4.981, 19.002], [-11.007, -0.606, 19.001], [-9.708, 3.665, 19.003], [-2.378, 5.478, 20.311], [-1.049, 2.518, 20.315], [-14.333, 3.199, 20.31], [-5.024, 4.165, 20.308], [-3.702, 1.21, 20.314], [-7.698, 2.847, 20.302], [-6.364, -0.11, 20.301], [-10.36, 1.529, 20.299], [-9.02, -1.43, 20.3], [-12.995, 0.224, 20.309], [-11.684, -2.718, 20.314], [-4.37, -0.932, 21.631], [-3.039, 3.337, 21.639], [-1.716, 0.384, 21.649], [-7.023, 4.974, 21.62], [-5.698, 2.018, 21.623], [-9.693, 3.671, 21.624], [-8.361, 0.713, 21.618], [-12.343, 2.375, 21.626], [-11.013, -0.592, 21.634], [-0.39, 4.66, 21.642], [-13.666, -1.898, 21.658], [-2.386, 5.465, 22.986], [-1.062, 2.524, 22.985], [-14.316, 3.186, 23.0], [-5.033, 4.141, 22.971], [-3.703, 1.197, 22.993], [-7.688, 2.846, 22.937], [-6.371, -0.123, 22.944], [-10.355, 1.546, 22.967], [-9.02, -1.427, 22.941], [-12.986, 0.264, 22.992], [-11.68, -2.706, 22.997]]}}], "notes_on_the_results": {"notes": ["in cell 1 the two interfaces together are rich in the semiconductor's anions, as the search could choose among a face's endings and add atoms; a real contact with fewer to draw on could have another barrier", "the search could add or remove atoms at the chemical potentials given, as if from a reservoir, and the interface energy includes what that gained; had the two crystals been their only source, with pure elements left over, the same cells would give 1.23 J/m², or less if those elements reacted in turn", "the calculated gap is 0.2 to 0.4 eV narrower than the measured one"]}, "run_times": ["structure search with the learned potential PET-MAD, 2 runs (189 to 236 atoms): 898 to 1,272 s each on 16 vCPUs (AMD EPYC, Intel Xeon).", "r²SCAN relaxation in our DFT code (236 atoms): 368 s on 60 vCPUs (Intel Xeon).", "r²SCAN single point in our DFT code (236 atoms): 1,062 s on 60 vCPUs (AMD EPYC)."]}